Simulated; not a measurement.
{"material": "amorphous SiO₂/largely crystalline HfO₂ with an oxide layer of 75% Ba and 25% Ti", "family": "dipole layers between amorphous silica and largely crystalline hafnia", "design": {"dopant": "Ba", "codopant": "Ti", "share": 25}, "added_cations_1e14_per_cm2": {"Ba": 5.44, "Ti": 1.81}, "method": "Learned potentials made this structure. NEP89 quenched the two films, and PET-MAD relaxed them, and then, with every mass set to 25 u, melted the middle of the stack at 5000 K, held it at 3200 K for 4.5 ps, cooled it to 1400 K in 9 ps and then to 100 K, and relaxed it. r²SCAN at 500 eV (PAW, Γ point, dipole correction) then relaxed it for up to 12 steps, towards 0.12 eV/Å. Atoms tagged 0 stayed where the potentials put them, and those tagged 2 moved as one body. The undoped stacks' and crystalline oxides' values were calculated beforehand in the DFT code, with the same PAW files. A threshold shift is the vacuum step of a blank, which is the same stack with a layer of HfO₂, less this stack's.", "check_against_measurements": "This method missed its check: for six elements, differences between mean shifts were 0.32 V off, where 0.25 was allowed and predicting no change gives 0.44. That supports a large change's direction, and not its size. The other quantities are unchecked. No measured shift was compared for Ba. Measured with Ti alone, in other stacks: about +0.25 V for 1 nm of its oxide (Maeng et al., Applied Physics Letters 96, 082905, 2010).", "limits": "There is no silicon channel, gate metal or fixed charge, and the layer was put at the interface by hand. The potentials have no explicit long-range electrostatics. PET-MAD's energies favour large dipoles more than r²SCAN's do, so it probably exaggerates differences between layers. The slab's free faces can set its gap. The melt's height is fixed by an assumed volume for each oxide, which the added thickness mostly repeats.", "note": "This is one small glass. Its step scatters from glass to glass by 0.6 to 1.2 V, depending on the layer, so only the mean of many is a prediction. A state's shares are as the DFT code divides it among the atoms, and another division would give other shares.", "zero_of_the_shifts": "The blank only adds HfO₂ to HfO₂, which should shift nothing, yet its vacuum step lies 0.26 ± 0.05 V from that of the stack with no layer, for an unknown cause. So the zero of these shifts is unsure by about that much, and those from the blank were mostly more negative than the measured ones.", "threshold_shift_of_all_cells_V": {"mean": -1.033, "standard_error": 0.081, "cells": 127, "mean_from_the_stack_with_no_layer": -0.768}, "r2SCAN": {"vacuum_step_hafnia_less_silica_eV": 0.024, "slab_gap_eV": 3.424, "highest_filled_state_shares": {"O": 0.94, "Si": 0.0, "Hf": 0.03, "Ba": 0.02, "Ti": 0.0}, "lowest_empty_state_shares": {"O": 0.23, "Si": 0.01, "Hf": 0.0, "Ba": 0.02, "Ti": 0.74}, "threshold_shift_V": -1.608, "largest_force_left_eV_per_angstrom": 1.016, "dopants": {"Ba": {"effective_coordination_number": 4.68, "oxygen_bond_angstrom": 2.63, "share_of_its_oxygens_on_Si": 0.38, "share_of_its_oxygens_on_Hf": 0.57}, "Ti": {"effective_coordination_number": 3.71, "oxygen_bond_angstrom": 1.807, "share_of_its_oxygens_on_Si": 0.43, "share_of_its_oxygens_on_Hf": 0.0}}, "Si_O_Si_bridges": 45, "oxygens_on_one_Si": 7, "O_O_bonds": 0}, "structure_from_the_learned_potentials": {"cell_angstrom": [10.5, 10.5, 30.0], "elements": "O O Si O O O O Si O O O Si O O O Si O Si Si O O O O O O O Si O Si Si O O O Si O O Si O Si O Si O O O O Si O O Si O Si O O O O Si O O Si O O Si Si O O Si Si O Si Si O O O Hf O Hf O Hf Hf Hf Hf Hf O O O O O Hf O O O O O O O Hf O Hf O Hf O Hf O O Hf O Hf O Hf O O O Hf O O O O Hf O O O O O Hf O Hf Hf O O O Hf O Hf O O O O Hf O Hf O O O O O O O Ba Ba O Ti O Ti O Ba Ba O O Ba O Ba O", "tags": "011101100111100111110100110110010101000001100110000011000111101100001101111222121222221211121211222122211122121111222122121211211211111122222121111111111111111111", "positions_angstrom": [[8.967, 6.445, 8.516], [2.222, 9.839, 18.537], [0.571, 2.605, 11.209], [4.939, 6.715, 10.151], [9.405, 0.626, 8.402], [0.858, 6.096, 12.285], [9.394, 5.043, 10.71], [9.169, 3.607, 6.647], [5.308, 5.463, 5.689], [7.296, 3.255, 13.71], [8.967, 4.39, 18.946], [6.971, 8.478, 11.487], [5.514, 5.227, 12.373], [7.286, 8.563, 8.28], [1.901, 3.538, 7.929], [1.63, 9.478, 14.297], [9.052, 0.352, 11.077], [2.067, 4.387, 9.264], [8.824, 1.267, 9.759], [2.734, 9.84, 10.217], [4.008, 9.13, 7.769], [3.653, 4.68, 9.466], [6.119, 5.39, 8.121], [0.86, 5.498, 9.19], [2.584, 10.043, 13.03], [0.133, 9.988, 14.401], [3.455, 10.267, 8.764], [0.124, 3.526, 12.481], [1.896, 10.204, 11.567], [6.698, 5.622, 6.569], [3.082, 10.198, 5.607], [9.843, 2.452, 10.2], [2.336, 0.606, 7.941], [2.19, 9.052, 17.058], [7.866, 4.524, 6.222], [1.351, 1.251, 11.606], [9.377, 0.523, 6.776], [7.292, 7.122, 6.214], [1.704, 3.716, 6.327], [3.676, 7.601, 5.474], [1.979, 0.696, 6.346], [0.61, 9.22, 11.704], [6.364, 9.771, 10.738], [3.804, 6.419, 7.653], [4.608, 0.813, 9.287], [2.137, 6.526, 13.238], [7.223, 1.52, 9.633], [8.884, 2.026, 6.323], [8.414, 7.812, 9.191], [9.402, 3.874, 8.232], [4.685, 5.792, 8.844], [0.396, 0.261, 6.198], [1.791, 3.462, 10.563], [2.584, 5.306, 14.155], [2.661, 4.949, 5.764], [9.754, 5.168, 9.137], [0.123, 4.007, 5.965], [8.95, 5.578, 13.178], [10.098, 5.086, 12.183], [3.358, 6.895, 12.212], [7.494, 7.356, 10.451], [7.172, 8.71, 6.646], [9.58, 9.358, 11.284], [5.612, 1.538, 11.756], [8.358, 9.813, 6.277], [4.127, 9.036, 6.152], [3.829, 6.07, 6.07], [2.122, 2.226, 5.77], [4.885, 6.608, 11.783], [5.907, 0.805, 10.351], [5.762, 9.239, 5.98], [9.601, 8.685, 9.796], [0.225, 3.242, 17.036], [0.265, 3.156, 19.045], [3.849, 6.895, 20.741], [3.814, 9.374, 22.992], [0.312, 5.492, 24.472], [2.061, 1.537, 24.095], [3.871, 8.316, 19.296], [7.309, 4.13, 23.002], [5.597, 5.787, 20.42], [2.062, 6.789, 24.1], [9.052, 5.54, 22.52], [7.314, 7.938, 24.526], [9.05, 0.289, 22.509], [0.312, 7.935, 24.522], [2.051, 7.286, 19.023], [0.311, 4.126, 22.997], [7.338, 9.65, 20.776], [7.326, 6.908, 20.553], [7.291, 1.691, 20.698], [5.565, 8.259, 22.711], [0.269, 4.385, 20.88], [2.061, 5.539, 22.516], [7.117, 8.606, 16.988], [0.194, 8.306, 19.153], [7.309, 2.685, 24.524], [7.311, 9.376, 22.992], [9.058, 3.013, 22.708], [9.034, 5.783, 20.393], [9.061, 8.259, 22.708], [0.31, 9.375, 22.993], [7.306, 0.243, 24.466], [3.836, 4.39, 20.738], [7.335, 8.407, 18.972], [2.096, 2.018, 18.802], [9.057, 1.539, 24.094], [5.56, 3.013, 22.71], [2.085, 0.623, 20.31], [5.563, 5.542, 22.518], [3.83, 1.658, 20.569], [8.892, 1.876, 18.703], [3.78, 3.243, 18.926], [7.289, 4.377, 20.923], [3.813, 0.24, 24.465], [2.063, 3.01, 22.705], [0.312, 2.683, 24.517], [9.03, 0.52, 20.334], [5.559, 0.29, 22.506], [3.812, 7.934, 24.522], [5.778, 4.519, 18.841], [2.062, 8.26, 22.708], [9.075, 7.156, 18.738], [5.563, 6.789, 24.105], [5.609, 1.965, 18.703], [7.306, 3.142, 19.296], [5.56, 1.536, 24.095], [9.104, 9.694, 18.809], [0.389, 9.623, 20.752], [0.304, 0.242, 24.465], [5.542, 0.602, 20.387], [0.271, 1.63, 20.494], [2.023, 5.812, 20.466], [3.584, 8.214, 17.119], [0.232, 6.909, 20.664], [1.894, 4.536, 18.951], [7.308, 5.493, 24.482], [9.06, 6.79, 24.104], [3.808, 2.682, 24.524], [3.812, 4.126, 22.999], [2.059, 0.287, 22.512], [5.523, 7.187, 18.864], [3.812, 5.492, 24.474], [3.706, 9.646, 20.842], [1.718, 7.823, 14.144], [5.848, 7.796, 12.413], [0.714, 8.38, 17.018], [5.328, 0.074, 16.505], [5.177, 5.972, 16.657], [2.409, 9.953, 15.683], [7.168, 5.026, 13.438], [8.409, 8.765, 12.284], [6.43, 1.6, 13.585], [4.952, 1.829, 14.469], [3.533, 3.23, 12.969], [9.649, 1.279, 16.146], [7.298, 0.402, 14.549], [6.942, 5.921, 14.868], [1.544, 5.295, 16.585], [3.727, 3.956, 17.101], [8.702, 8.183, 15.172], [5.479, 9.719, 18.932]]}, "structure_after_r2SCAN": {"cell_angstrom": [10.5, 10.5, 30.0], "elements": "O O Si O O O O Si O O O Si O O O Si O Si Si O O O O O O O Si O Si Si O O O Si O O Si O Si O Si O O O O Si O O Si O Si O O O O Si O O Si O O Si Si O O Si Si O Si Si O O O Hf O Hf O Hf Hf Hf Hf Hf O O O O O Hf O O O O O O O Hf O Hf O Hf O Hf O O Hf O Hf O Hf O O O Hf O O O O Hf O O O O O Hf O Hf Hf O O O Hf O Hf O O O O Hf O Hf O O O O O O O Ba Ba O Ti O Ti O Ba Ba O O Ba O Ba O", "tags": "011101100111100111110100110110010101000001100110000011000111101100001101111222121222221211121211222122211122121111222122121211211211111122222121111111111111111111", "positions_angstrom": [[8.967, 6.445, 8.516], [0.897, 9.315, 18.062], [0.532, 2.517, 11.103], [4.868, 6.664, 10.185], [9.405, 0.626, 8.402], [0.689, 5.884, 12.25], [9.306, 4.934, 10.674], [9.169, 3.607, 6.647], [5.308, 5.463, 5.689], [7.29, 2.746, 13.673], [7.738, 3.895, 18.329], [6.887, 8.296, 11.426], [5.431, 4.988, 12.33], [7.286, 8.563, 8.28], [1.901, 3.538, 7.929], [1.079, 9.349, 13.786], [9.059, 0.31, 11.214], [2.063, 4.373, 9.279], [8.801, 1.107, 9.831], [2.872, 9.744, 10.191], [4.008, 9.13, 7.769], [3.644, 4.664, 9.422], [6.119, 5.39, 8.121], [0.86, 5.498, 9.19], [2.371, 10.058, 12.99], [-0.404, 9.8, 13.288], [3.455, 10.267, 8.764], [0.035, 3.34, 12.45], [1.887, 10.119, 11.396], [6.698, 5.622, 6.569], [3.082, 10.198, 5.607], [9.762, 2.382, 10.16], [2.336, 0.606, 7.941], [0.987, 8.704, 16.53], [7.866, 4.524, 6.222], [1.305, 1.14, 11.399], [9.377, 0.523, 6.776], [7.292, 7.122, 6.214], [1.704, 3.716, 6.327], [3.676, 7.601, 5.474], [1.979, 0.696, 6.346], [0.751, 8.981, 11.359], [6.235, 9.609, 10.734], [3.804, 6.419, 7.653], [4.608, 0.813, 9.287], [1.951, 6.406, 13.148], [7.199, 1.361, 9.732], [8.884, 2.026, 6.323], [8.414, 7.812, 9.191], [9.402, 3.874, 8.232], [4.685, 5.792, 8.844], [0.396, 0.261, 6.198], [1.725, 3.448, 10.553], [2.289, 5.341, 14.281], [2.661, 4.949, 5.764], [9.754, 5.168, 9.137], [0.123, 4.007, 5.965], [8.751, 5.232, 13.206], [9.929, 4.883, 12.165], [3.279, 6.682, 12.254], [7.401, 7.216, 10.352], [7.172, 8.71, 6.646], [9.597, 9.323, 11.636], [5.398, 1.329, 11.77], [8.358, 9.813, 6.277], [4.127, 9.036, 6.152], [3.829, 6.07, 6.07], [2.122, 2.226, 5.77], [4.816, 6.392, 11.799], [5.846, 0.663, 10.374], [5.762, 9.239, 5.98], [9.409, 8.737, 9.978], [-0.905, 2.879, 16.457], [-0.948, 2.672, 18.454], [2.595, 6.392, 20.146], [2.587, 8.861, 22.373], [-0.914, 4.98, 23.853], [0.834, 1.024, 23.477], [2.648, 7.806, 18.708], [6.083, 3.617, 22.383], [4.335, 5.223, 19.806], [0.836, 6.276, 23.481], [7.826, 5.027, 21.902], [6.088, 7.424, 23.908], [7.823, -0.224, 21.89], [-0.915, 7.422, 23.904], [0.825, 6.738, 18.341], [-0.915, 3.614, 22.379], [6.132, 9.14, 20.171], [6.099, 6.378, 19.925], [6.09, 1.179, 20.06], [4.338, 7.746, 22.092], [-0.926, 3.897, 20.223], [0.834, 5.026, 21.898], [5.826, 7.91, 16.448], [-1.001, 7.822, 18.589], [6.083, 2.172, 23.906], [6.085, 8.863, 22.374], [7.832, 2.5, 22.09], [7.822, 5.273, 19.78], [7.834, 7.746, 22.089], [-0.916, 8.862, 22.375], [6.08, -0.27, 23.848], [2.623, 3.872, 20.12], [6.108, 7.853, 18.45], [0.836, 1.476, 18.165], [7.831, 1.026, 23.476], [4.334, 2.5, 22.092], [0.854, 0.146, 19.747], [4.337, 5.028, 21.9], [2.617, 1.177, 19.893], [7.745, 1.38, 18.094], [2.553, 2.689, 18.263], [6.045, 3.854, 20.274], [2.587, -0.273, 23.846], [0.837, 2.497, 22.087], [-0.914, 2.17, 23.899], [7.827, 0.014, 19.725], [4.332, -0.223, 21.888], [2.586, 7.421, 23.904], [4.495, 3.957, 18.194], [0.836, 7.747, 22.089], [7.899, 6.65, 18.12], [4.337, 6.276, 23.486], [4.42, 1.398, 18.072], [6.094, 2.614, 18.651], [4.333, 1.022, 23.476], [7.877, 9.17, 18.185], [-0.868, 9.131, 20.156], [-0.923, -0.271, 23.846], [4.327, 0.093, 19.779], [-0.948, 1.147, 19.923], [0.82, 5.296, 19.853], [2.393, 7.911, 16.53], [-0.97, 6.42, 20.06], [0.786, 4.017, 18.315], [6.082, 4.98, 23.864], [7.834, 6.277, 23.485], [2.582, 2.169, 23.906], [2.585, 3.613, 22.38], [0.832, -0.226, 21.894], [4.261, 6.634, 18.281], [2.585, 4.979, 23.855], [2.493, 9.158, 20.227], [1.373, 7.765, 13.847], [5.794, 7.581, 12.416], [-0.471, 8.014, 16.348], [4.377, -0.528, 15.957], [4.248, 5.485, 16.031], [1.163, 9.901, 15.364], [6.983, 4.511, 13.405], [8.245, 8.563, 12.305], [6.087, 1.324, 13.529], [4.755, 1.7, 14.594], [2.558, 2.702, 14.038], [8.901, 0.813, 15.586], [6.751, -0.14, 14.295], [6.587, 5.227, 14.884], [0.289, 5.008, 16.086], [2.504, 3.196, 16.302], [7.709, 7.706, 14.966], [4.292, 9.165, 18.365]]}, "run_times": ["melt and quench of 2 cells with the learned potential PET-MAD, 64 runs (162 atoms): 2,388 to 5,431 s each on 4 vCPUs (AMD EPYC, Intel Xeon).", "r²SCAN relaxation, 127 runs (162 atoms): 102 to 823 s each on 16 vCPUs (AMD EPYC, Intel Xeon).", "HSE06 single point, 4 runs (162 atoms): 502 to 1,070 s each on 16 vCPUs (AMD EPYC, Intel Xeon)."]}